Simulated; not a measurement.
{"formula": "Au2SeS", "space_group": "Cm", "property": "band gap", "method": {"name": "HSE06, without phonons or spin–orbit coupling, but for the values that name the coupling", "program": "dft"}, "notes": ["HSE06's band edges were sought on its k-mesh, at points where the ground state's bands lie at or near their edges, and where its own levels pointed to a narrower gap. So a place that symmetry doesn't fix is usually taken from those bands, and is only rough.", "The change that spin–orbit coupling makes to the gap is from HSE06 made self-consistent with it.", "Coordinates of k are in the reciprocal axes of the conventional cell."], "values": {"band_gap_eV": 0.57, "gap_type": "indirect", "valence_top_at": "near k = (0.83, 0, −0.38)", "conduction_bottom_at": "near k = (0.98, 0.29, 0.02)", "least_direct_gap_eV": 1.63, "least_direct_gap_at": "near k = (0.99, 0.28, 0.01)", "band_gap_with_spin_orbit_eV": 0.55, "least_direct_gap_with_spin_orbit_eV": 1.57}, "structure": {"cell": {"a": 8.284, "b": 3.59, "c": 6.262, "beta": 104.91}, "sites": [["Au", "2a", 0, 0, 0], ["Au", "2a", 0.4996, 0, 0.4857], ["Se", "2a", 0.1581, 0, 0.7236], ["S", "2a", 0.8529, 0, 0.2667]], "relaxed_in": "r²SCAN+rVV10", "starting_structure": "a calculated one from the Open Quantum Materials Database"}, "ground_state": {"method": "r²SCAN+rVV10", "program": "dft", "energy_above_hull_meV_per_atom": 4, "band_gap_eV": 0.25, "band_gap_with_spin_orbit_eV": 0.21, "magnetic_order": "none"}, "notes_on_the_results": {"on_the_method": {"known_error": "In our tests on 27 semiconductors to which it gave under 1 eV, HSE06 missed the measured gap by 0.2 eV on average."}}, "run_times": {"this_property": ["HSE06 single point with band energies, 2 runs (4 atoms): 10 s (50 k-points, bands at 3 k-points) and 38 s (192 k-points, bands at 7 k-points) on 16 vCPUs.", "HSE06+SOC single point with band energies (4 atoms, 50 k-points, bands at 3 k-points): 62 s on 16 vCPUs (AMD EPYC).", "Together these used 29 vCPU-minutes."]}}